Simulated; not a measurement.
{"formula": "Sr3GaN3", "space_group": "Pnma", "property": "Bader charges", "method": {"name": "r²SCAN, with Bader's analysis of the density", "program": "our DFT code", "known_error": "In our tests on over 100 crystals, our DFT code's and VASP's mean charges of an element differed by 0.01 e in the median, and by about 0.3 e at most, in perchlorates, where our DFT code's match a calculation with all the electrons."}, "notes": ["Sites are numbered by element in the order of the structure's list, and are given only where an element's atoms differ by 0.05 e or more.", "A Bader charge is not an oxidation state: in a salt it's usually smaller, and in an alloy it also counts how the atoms share the space.", "Our own script averages the atoms' charges, and gives any maximum of the density on a bond between two like atoms of a non-metal or metalloid to those atoms.", "The remaining notes are on the crystal's structure and ground state.", "The gap in r²SCAN is typically 20 to 30% too narrow, by our tests."], "values": {"mean_charges_e": {"Sr": 1.4, "Ga": 1.28, "N": -1.83}, "charges_of_unlike_sites_e": {"Sr1": 1.44, "Sr2": 1.4, "Sr3": 1.37, "N1": -1.77, "N2": -1.86, "N3": -1.86}, "mean_basin_volumes_Å3": {"Sr": 17.8, "Ga": 11.3, "N": 18.4}}, "structure": {"cell": {"a": 11.325, "b": 3.621, "c": 11.705}, "sites": [["Sr", "4c", 0.0866, 0.25, 0.097], ["Sr", "4c", 0.2774, 0.25, 0.3057], ["Sr", "4c", 0.3719, 0.25, 0.0128], ["Ga", "4c", 0.0409, 0.25, 0.7106], ["N", "4c", 0.0412, 0.25, 0.3444], ["N", "4c", 0.0714, 0.25, 0.8755], ["N", "4c", 0.2068, 0.25, 0.639]], "relaxed_in": "r²SCAN", "starting_structure": "a calculated one from the Alexandria database"}, "ground_state": {"method": "r²SCAN", "program": "our DFT code", "energy_above_hull_meV_per_atom": 84, "magnetic_order": "none"}, "notes_on_the_results": {"notes": ["The remaining notes are on the crystal's structure and ground state.", "The crystal lies 84 meV per atom above another structure of this formula, a measured one (COD 4313275) in space group P6_3/m."]}, "run_times": {"this_property": ["Our DFT code, r²SCAN single point with Bader charges (28 atoms, 90 k-points): 12 s on 16 vCPUs (AMD EPYC)."]}}